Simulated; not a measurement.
{"formula": "LuFe2O4", "space_group": "P-1", "property": "sound speeds, the Debye temperature, and rough estimates of the thermal conductivity", "method": {"name": "Christoffel's equation for sound, starting from the crystal as relaxed in r²SCAN+U (U = 2.5 eV on Fe)", "program": "dft", "run_in": "r²SCAN+U", "by_quantity": ["Debye temperature, longitudinal speed of sound, transverse speed of sound: r²SCAN+U, from the elastic constants"], "in_general": "The elastic constants, from strained cells in the ground state's own method, give the speeds and the Debye temperature. Cahill's model gives the conductivity of a glass, and Slack's formula a rough one for the crystal, with no scattering calculated and the anharmonicity guessed from Poisson's ratio. In our test on 51 measured crystals, with r²SCAN's elastic constants, Slack's was typically off by a factor of 2.6, either way. The ground state's own program gives the stresses. Our own scripts fit the elastic constants to them, and apply the published formulas."}, "structure": {"cell": {"a": 3.432, "b": 5.975, "c": 8.647, "alpha": 76.98, "beta": 89.48, "gamma": 89.94}, "sites": [["Lu", "2i", 0.2478, 0.245, 0.0061], ["Fe", "2i", 0.2555, 0.4623, 0.3552], ["Fe", "2i", 0.2567, 0.0424, 0.6416], ["O", "2i", 0.2427, 0.1394, 0.3851], ["O", "2i", 0.2438, 0.4001, 0.6144], ["O", "2i", 0.2512, 0.5458, 0.1237], ["O", "2i", 0.256, 0.9596, 0.8784]], "relaxed_in": "r²SCAN+U (U = 2.5 eV on Fe)", "starting_structure": "a calculated one from the Materials Project"}, "values": {"longitudinal_sound_speed_of_a_polycrystal_in_km/s": 5.63, "shear_sound_speed_of_a_polycrystal_in_km/s": 2.5, "Debye_mean_of_the_sound_speeds_in_km/s": 2.8, "highest_sound_speed_in_any_direction_in_km/s": 6.12, "lowest_sound_speed_in_any_direction_in_km/s": 1.37, "acoustic_impedance_of_a_polycrystal_in_MRayl": 38.0, "Debye_temperature_from_the_elastic_constants_in_K": 361, "least_lattice_thermal_conductivity_at_300_K_by_Cahill's_model_in_W/(m_K)": 0.96, "lattice_thermal_conductivity_at_300_K_by_Slack's_formula_in_W/(m_K)": 1.6}, "notes_on_the_results": {"notes": ["Sound, from the elastic constants by the DFT code's r²SCAN+U: in a polycrystal 5.63 km/s lengthwise and 2.50 in shear, from a bulk modulus of 158 GPa, a shear modulus of 42.2 GPa and a density of 6.74 g/cm³. Its acoustic impedance is 38.0 MRayl.", "The three waves' speeds in km/s are 5.97, 3.20 and 2.85 along a; 5.29, 3.02 and 2.88 along b; 5.35, 3.20 and 2.60 along c. Over all directions they range from 1.37 to 6.12.", "Debye temperature: 361 K, from a mean speed of 2.80 km/s, which is over the single crystal's directions and weights the slowest waves most.", "Cahill's model gives 0.96 W/(m K) at 300 K for the conductivity that its lattice would have as a glass, which is roughly the least that it could have.", "Slack's formula gives 1.6 W/(m K) at 300 K, for 14 atoms in the primitive cell and a Grüneisen parameter of 2.38, which is only guessed from Poisson's ratio, 0.38. No scattering of phonons was calculated."]}, "run_times": {"this_calculation": ["r²SCAN+U relaxation in a fixed cell for the elastic constants, 13 runs (28 atoms, 60 k-points, spin-polarised): from 22 s (1 step) to 5.1 min (7 steps) on 16 vCPUs, summing to 33 min."]}}